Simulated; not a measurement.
{"formula": "Ni5Zn2As", "space_group": "I4/mmm", "property": "relaxed structure and formation energy", "method": {"name": "r²SCAN", "program": "dft", "known_error": "On alloys and other crystals with few anions or none in our tests, it missed measured formation enthalpies by 0.05 eV per atom and volumes by 1.5% on average. Its competing phases and elements may have used any of our builds. Put on one zero, their energies agreed within 0.13 meV per atom in nine of ten, but about one magnetic run in fifty ended in another state."}, "notes": ["A learned potential took the relaxation's first steps, and DFT finished it. No distortion of lower symmetry was looked for, except any that an order of spins or orbitals brings, so the crystal may be unstable against one.", "The hull is built from a list of measured and predicted phases of these elements, in the same method. Most of those were relaxed by a learned potential and then loosely by DFT, which in a few left the potential's cell as it was.", "In our tests the cohesive energies of 22 transition metals missed by 0.4 eV per atom on average, and a compound carries its elements' errors in proportion.", "The states at the Fermi level are averaged over about 0.1 eV.", "A label such as Ni1 counts that element's sites, in the structure's order.", "Our list of phases has no other structure of this formula, so none was compared."], "values": {"formation_energy_eV_per_atom": -0.169, "energy_above_hull_meV_per_atom": 53, "cohesive_energy_eV_per_atom": 3.8, "band_gap_eV": 0.0, "states_at_fermi_level_per_eV_per_atom": 0.6, "unenhanced_sommerfeld_coefficient_mJ_per_K2_per_mol_of_atoms": 1.42, "density_g_per_cm3": 9.1, "volume_Å3_per_atom": 11.39, "magnetic_order": "none", "dimensions_of_bonding": 3, "is_polar": false, "nearest_neighbours_Å": {"Ni–As": 2.48, "Ni–Ni": 2.48, "Ni–Zn": 2.5}, "neighbours": {"Ni1": "8 Ni at 2.48 Å and 4 As at 2.57 Å", "Ni2": "6 Ni (2 at 2.48 and 4 at 2.57 Å), 2 As at 2.48 Å and 4 Zn (2 at 2.50 and 2 at 2.57 Å)", "Zn": "8 Ni (4 at 2.50 and 4 at 2.57 Å) and 4 Zn at 2.57 Å [cuboctahedron]", "As": "12 Ni (8 at 2.48 and 4 at 2.57 Å) [AsNi₁₂ cuboctahedron]"}, "lowest_mixture_of_other_formulas": [{"formula": "NiZn", "space_group": "P4/mmm", "share_of_atoms": 0.5, "formation_energy_eV_per_atom": -0.254, "structure_is_from": "the Materials Project"}, {"formula": "Ni12As5", "space_group": "I4/m", "share_of_atoms": 0.425, "formation_energy_eV_per_atom": -0.224, "structure_is_by_analogy": true}, {"formula": "Ni", "share_of_atoms": 0.075}], "energy_above_that_mixture_meV_per_atom": 53}, "structure": {"cell": {"a": 3.629, "c": 13.839}, "sites": [["Ni", "2a", 0, 0, 0], ["Ni", "8g", 0, 0.5, 0.1226], ["Zn", "4e", 0, 0, 0.2463], ["As", "2b", 0, 0, 0.5]], "relaxed_in": "r²SCAN", "before_relaxation": {"source": "a calculated one from the Alexandria database", "space_group": "I4/mmm", "cell": {"a": 3.684, "c": 13.975}, "sites": [["Ni", "2a", 0, 0, 0], ["Ni", "8g", 0, 0.5, 0.1221], ["Zn", "4e", 0, 0, 0.2463], ["As", "2b", 0, 0, 0.5]]}}, "notes_on_the_results": {"notes": ["Through its 4 As, Ni1 shares edges with 12 Ni, and corners with 20 Ni (Ni–As–Ni 121 to 180°). Through its 2 As, Ni2 shares edges with 3 Ni, and corners with 16 Ni (Ni–As–Ni 62 to 180°). That count leaves out Zn.", "The formation energy is relative to ferromagnetic fcc Ni, hcp Zn and black As (not its usual form).", "The relaxed crystal is itself among the listed phases, one from Alexandria.", "No lower state came from starting with parallel or opposed spins."]}, "run_times": {"relaxation_and_ground_state": ["The learned potential PET-OMat, first guess at the structure, which DFT may not use (8 atoms): 13 s on 4 vCPUs (AMD EPYC).", "r²SCAN single point, 12 runs: from 7 s (8 atoms, 392 k-points, light settings) to 22 s (16 atoms, 196 k-points, spin-polarised, light settings) on 4 vCPUs (AMD EPYC), summing to 2.8 min.", "r²SCAN relaxation (8 atoms, 400 k-points, 6 steps): 18 s on 4 vCPUs (AMD EPYC).", "r²SCAN relaxation (8 atoms, 1,125 k-points, 5 steps): 12 s on 16 vCPUs (AMD EPYC).", "r²SCAN single point with band energies (8 atoms, 512 k-points, bands at 223 k-points): 23 s on 4 vCPUs (AMD EPYC).", "Together these used 18 vCPU-minutes."]}}